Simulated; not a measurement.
{"formula": "BeAlH5", "space_group": "P2_1", "property": "refractive index and optical absorption", "method": {"name": "r²SCAN by independent particles, moved to HSE06's gap, without excitons, local fields, phonons or spin–orbit coupling", "program": "dft", "known_error": "In our tests on 54 crystals with direct gaps over 1.2 eV, it missed the refractive index measured below the gap by 3% on average, while Abbe numbers were about a quarter too high, and absorption near the edge was often only half the measured."}, "notes": ["The remaining notes are on the crystal's structure and ground state.", "The gap in r²SCAN is typically 20 to 30% too narrow, by our tests."], "values": {"refractive_index_at_long_wavelengths": 1.81, "electronic_permittivity": 3.26, "refractive_index_at_589_nm": 1.84, "refractive_index_at_589_nm_by_polarisation": {"at 16° from c": 1.82, "at 13° from a": 1.84, "along b": 1.87}, "birefringence_at_long_wavelengths": 0.04, "birefringence_at_589_nm": 0.045, "abbe_number": 31, "onset_of_direct_absorption_at_1_per_μm_eV": 5.3, "onset_above_band_gap_eV": 0.52, "onset_of_direct_absorption_at_10_per_μm_eV": 6.46, "direct_absorption_at_589_nm_per_μm": 0, "efficiency_of_an_ideal_solar_cell_0.5_μm_thick_by_direct_absorption_percent": 0.0}, "structure": {"cell": {"a": 4.655, "b": 4.276, "c": 6.214, "beta": 92.83}, "sites": [["Be", "2a", 0.0022, 0, 0.1202], ["Al", "2a", 0.2439, 0.7398, 0.5008], ["H", "2a", 0.0545, 0.0466, 0.5897], ["H", "2a", 0.1239, 0.2648, 0.017], ["H", "2a", 0.2383, 0.5844, 0.7555], ["H", "2a", 0.2508, 0.8922, 0.2452], ["H", "2a", 0.4493, 0.435, 0.4198]], "relaxed_in": "r²SCAN", "starting_structure": "a calculated one from the Alexandria database"}, "ground_state": {"method": "r²SCAN", "program": "dft", "energy_above_hull_meV_per_atom": 13, "magnetic_order": "none"}, "notes_on_the_results": {"notes": ["Every transition is moved up by 0.52 eV, which makes the least direct gap 4.78 eV, as in HSE06. That is also its band gap.", "The transition across r²SCAN's least direct gap, at Γ, is weak: its Kane energy 2|p|²/m is 0.07 eV, as a mean over polarisations. The first transition at that point whose mean Kane energy is 1 eV or more lies 1.71 eV higher.", "Direct absorption that is under 1 per μm, but can still matter in a thick piece, begins at the least direct gap of 4.78 eV.", "Some polarisation reaches 1 per μm at 5.17 eV, and at 5.96 eV all of them do, a spread of 0.79 eV. The first polarisation lies along b and the last at 40° from c, 90° apart.", "Up to 12 eV, the mean ε₂, smoothed by 0.1 eV, has a peak of 7.5 at 8.8 eV.", "The onsets share the error of HSE06's gap. In our tests on crystals other than halides to which it gave 4 to 6 eV, HSE06 missed 14 measured band gaps by 0.4 eV on average, nearly always too narrow, and 28 edges of absorption by as much, either way."]}, "run_times": {"this_property": ["HSE06 single point with band energies (14 atoms, 48 k-points, bands at 1 k-point): 11 s on 16 vCPUs (Intel Xeon).", "r²SCAN single point with independent-particle optics (14 atoms, 144 k-points, 72-point k-mesh for the optics, 43 bands, k·p interpolation between the k-points): 41 s on 4 vCPUs (Intel Xeon).", "r²SCAN single point with independent-particle optics (14 atoms, 144 k-points, 1 k-point for the optics, 22 empty bands): 14 s on 4 vCPUs (Intel Xeon).", "Together these used 6.6 vCPU-minutes."]}}